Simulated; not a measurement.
{"fragment": "Mo(cyclo[CCHCHCHCH])Cp", "formula": "MoC10H9", "abbreviations": {"Cp": "cyclopentadienyl, C5H5"}, "face": "Mo₃Si(110)", "about": "Part of a network of reactions for the thermal atomic layer deposition of Mo3Si on itself. The slab was cut from the crystal at rev-vdW-DF2's lattice (a = 4.891 Å), and is 6.7 Å thick, with its lowest 44% of atoms held and Si outermost. In rev-vdW-DF2 it had the lowest surface energy of 15 endings of 5 low-index faces that aren't polar, each in its smallest cell, at chemical potentials midway between those of the film's equilibria with its two neighbouring solids. In rev-vdW-DF2's tests of this slab with Cl, CO and an adatom, a finer k-mesh than the energies' moved an energy of adsorption by up to 0.008 eV (0.5%), a wider cell (where the site was the same) by 0.005 eV (0.3%), and more held layers by 0.05 eV (3.1%), where the percentages are of those energies' mean size.", "method": "Plane-wave PAW DFT. rev-vdW-DF2 made the structures and vibrations, from starts that learned potentials proposed, and r²SCAN+rVV10, optB88-vdW and RPBE are single points on those structures. optB88-vdW is close kin to rev-vdW-DF2, so their agreement shows little, and RPBE has no dispersion, so it binds large fragments too weakly. A star marks what is adsorbed. Each fragment is alone in its cell on a clean face, where a film that grows is crowded and rough. Energies are electronic, with no zero-point energy unless they say so. The slab is Mo72Si36, with its lowest 48 atoms held, in a cell of 2.03 nm² by 25 Å, with a dipole correction. Its k-mesh is 2×2 shifted for structures and 2×2 shifted for energies, which are extrapolated from a Gaussian smearing of 0.2 eV. Each energy had a search for lower electronic states. rev-vdW-DF2's also tested for a magnet, and the other methods have spin only where it found one. Free molecules and solids were relaxed in rev-vdW-DF2 too, in cells and meshes of their own, and each method has one cutoff for them and the slab. Atoms count as bonded within 1.22 times the sum of their covalent radii plus 0.1 Å, and hollows of different stacking aren't told apart. Wavenumbers are with the slab held still, so by the reduced mass the stretch of a bond to one of its atoms is too low, by up to about half where that atom is much the lighter.", "search": "The learned potential PET-MAD relaxed 112 starts, which were made by docking it at random sites. It then tried 96 changes to the lowest. Another learned potential relaxed 144 more starts. DFT relaxed 4 of the proposed structures.", "known_errors": ["Against 9 binding energies of H, O and small molecules on Ru, Rh and Ir, derived from measurements, the mean absolute error was 0.33 eV (29% of the mean size) in rev-vdW-DF2, 0.49 (43%) in r²SCAN+rVV10, 0.33 (29%) in optB88-vdW and 0.29 (25%) in RPBE. In rev-vdW-DF2, all of them were too strong. RPBE's error is mostly that of NH₃ and two alkanes, which it binds too weakly or not at all. In rev-vdW-DF2, 7 differences between them of over 0.2 eV (0.61 on average) were 25% off, and 100% had the right sign. So rev-vdW-DF2 missed our pass mark (0.2 eV and 25%, with differences under 50% off and 85% right in sign). Trends between faces are barely tested. No measured case had a halogen, a precursor or a large ligand, or was on Mo or a compound.", "In all 26 whole reactions that were checked against tabulated enthalpies (of metal halides, carbonyls and RuO₄), all four methods put the way from the gaseous precursor to the film too far uphill, by a mean 1.6 to 1.9 eV a molecule (47% to 57% of the mean size). Their spread doesn't show this error, and how it's shared among the steps is unknown.", "A random 75 early fragments were searched again, about three times as hard and from another seed. In rev-vdW-DF2 that found a state over 0.1 eV lower (3% of a mean formation energy) in 6 of them, by at most 0.8 eV. The larger ones among them had had about 50 to 65 starts on PET-MAD, where later ones have 112."], "first_starts_that_became_something_else_on_PET-MAD": {"Mo([CH]1[CH][CH][C]([CH]2[CH][CH][CH][CH]2)[CH]1)*": 12, "Mo(Cp)* + cyclo[CCHCHCHCH]*": 2, "Mo(cyclo[CCHCCHCH])(Cp)* + H*": 1, "Mo(cyclo[CCCHCHCH])(Cp)* + H*": 1, "others": 1}, "formation_energy_eV": {"reaction": "Mo(solid) + 10 CH4(g) → Mo(cyclo[CCHCHCHCH])(Cp)* + 15.5 H2(g)", "rev-vdW-DF2": 9.73, "r²SCAN+rVV10": 11.13, "optB88-vdW": 9.72, "RPBE": 12.63, "range": "2.91 eV, 27% of their mean size (1.41 eV without RPBE)", "signs": "agree"}, "in_rev-vdW-DF2": {"bonded": "Mo to 2 Mo and 2 Si; C to 1 Mo; C to 1 Si", "bonds_to_the_slab_Å": {"Mo1–Si(s)": [2.49, 2.5], "Mo1–Mo(s)": [2.88, 2.93], "C12–Mo(s)": [2.35], "C19–Si(s)": [2.0]}, "own_bonds_Å": {"Mo1–C2": 2.37, "Mo1–C4": 2.35, "C2–C4": 1.42, "Mo1–C6": 2.31, "C4–C6": 1.43, "Mo1–C8": 2.33, "C6–C8": 1.43, "Mo1–C10": 2.37, "C2–C10": 1.44, "C8–C10": 1.42, "Mo1–C12": 2.13, "C12–C13": 1.42, "C13–C15": 1.43, "C15–C17": 1.38, "C12–C19": 1.5, "C17–C19": 1.45}, "bader_charge_e": -0.43, "bader_charges_e": {"Mo1": 0.82, "C2": -0.12, "C4": -0.09, "C6": -0.13, "C8": -0.13, "C10": -0.15, "C12": -0.45, "C13": -0.08, "C15": -0.05, "C17": -0.05, "C19": -0.49}, "work_function_eV": {"clean": 4.7, "with_it": 4.18}, "d_band_centre_of_the_bonded_atoms_when_clean_eV": -0.34, "largest_move_of_a_slab_atom_Å": 0.17, "poses_and_their_eV_above_it_on_the_structures_mesh": [["Mo to 2 Mo and 2 Si; C to 1 Mo; C to 1 Si", 0.0], ["Mo to 2 Mo and 2 Si; C to 1 Mo (×2); C to 1 Si", 0.34], ["Mo to 2 Mo and 2 Si; C to 1 Mo and 1 Si", 0.55]], "structure_Å": "Mo1 0.00 0.00 1.24; C2 1.44 0.42 3.08; H3 2.44 -0.01 3.17; C4 0.23 -0.12 3.58; H5 0.13 -1.06 4.11; C6 -0.83 0.78 3.26; H7 -1.88 0.65 3.50; C8 -0.26 1.90 2.56; H9 -0.80 2.78 2.22; C10 1.14 1.68 2.47; H11 1.88 2.39 2.07; C12 -0.88 -1.88 1.72; C13 -2.13 -2.10 2.34; H14 -2.93 -1.37 2.39; C15 -2.16 -3.38 2.98; H16 -3.02 -3.80 3.50; C17 -0.93 -3.98 2.82; H18 -0.65 -4.97 3.19; C19 -0.10 -3.15 1.97; H20 0.98 -3.11 2.09; Mo(s) 0.09 0.37 -1.61; Mo(s) -1.76 -1.62 -0.45; Si(s) 2.20 -0.22 0.06; Si(s) -1.99 0.95 0.07; Si(s) -0.32 -3.78 0.08"}, "run_times": ["a search for a fragment's poses with the learned potential PET-MAD (128 atoms): 2,462 s on 16 vCPUs (Intel Xeon).", "relaxations with a learned potential, and not DFT (128 atoms): 48 s on one shared H100.", "rev-vdW-DF2 relaxation of a slab, 5 runs (108 to 128 atoms): 55 to 1,282 s each on 16 vCPUs (AMD EPYC, Intel Xeon).", "rev-vdW-DF2 single point on a slab, with a search for lower electronic states, 3 runs (108 to 128 atoms): 33 to 1,058 s each on 16 vCPUs (AMD EPYC, Intel Xeon).", "r²SCAN+rVV10 single point on a slab, with a search for lower electronic states, 2 runs (108 to 128 atoms): 122 to 261 s each on 16 vCPUs (AMD EPYC, Intel Xeon).", "optB88-vdW single point on a slab, with a search for lower electronic states, 2 runs (108 to 128 atoms): 48 to 110 s each on 16 vCPUs (AMD EPYC, Intel Xeon).", "RPBE single point on a slab, with a search for lower electronic states, 2 runs (108 to 128 atoms): 31 to 112 s each on 16 vCPUs (AMD EPYC, Intel Xeon).", "rev-vdW-DF2 force constants of an adsorbate by finite differences in the DFT code, 4 runs (128 atoms): 1,667 to 2,890 s each on 16 vCPUs (AMD EPYC, Intel Xeon)."]}